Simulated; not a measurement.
{"formula": "BaZnSn2F8", "space_group": "P-1", "property": "Seebeck coefficient against doping and temperature", "of": {"carriers": "electrons"}, "method": {"name": "Boltzmann equation at a constant relaxation time, on HSE06's bands with spin–orbit coupling, as our own script fitted them to its levels and r²SCAN's", "program": "The DFT code and BoltzTraP2 26.3.1", "known_error": "In our only tests with gaps over 1 eV in r²SCAN, on three oxides and TiCoSb, whose gaps reach 2.2 eV, it fell short of all 14 measured coefficients, typically by a third."}, "notes": ["BoltzTraP2 interpolated the bands from 440 k-points that symmetry leaves distinct, and misses further points near the edges by about 1 meV.", "Each mass is that of one parabolic band with as many electrons and the same conductivity or Seebeck coefficient.", "The values without an axis are for grains of all orientations side by side. In so low a symmetry the axes are the conductivity's principal ones, which are found anew at each doping and temperature.", "While one sign of carrier conducts, the coefficient depends on how the relaxation time changes with energy, and not on its length. The second set of values has scattering in proportion to the density of states, which in doped crystals missed measurements by more, nearly always falling short, and sometimes had the wrong sign.", "Doping only moves the Fermi level in the static crystal's bands, which is crude at 10²¹ per cm³. Phonon drag and polarons are left out, and whether the crystal can be so doped or so heated isn't calculated.", "The remaining notes are on the crystal's structure and ground state.", "The gap of a halide in r²SCAN+rVV10 is typically 25 to 35% too narrow, by our tests."], "caution": "The crystal's structure or ground state is in some doubt; see the notes after the results.", "values": {"net_doping_per_cm3": [1e+18, 1e+19, 1e+20, 1e+21], "seebeck_coefficient_microvolt_per_K": {"300 K": [-589, -392, -210, -92], "600 K": [-710, -512, -318, -148], "900 K": [-767, -569, -372, -185]}, "seebeck_coefficient_with_scattering_by_density_of_states_microvolt_per_K": {"300 K": [-488, -295, -132, -25], "600 K": [-616, -419, -230, -90], "900 K": [-695, -497, -304, -143]}, "seebeck_coefficient_by_axis_microvolt_per_K": {"best conducting": {"300 K": [-591, -395, -212, -113], "600 K": [-733, -535, -344, -176], "900 K": [-798, -600, -403, -211]}, "second": {"300 K": [-578, -383, -208, -88], "600 K": [-709, -511, -314, -134], "900 K": [-750, -552, -355, -165]}, "third": {"300 K": [-600, -403, -209, -48], "600 K": [-666, -468, -271, -93], "900 K": [-713, -515, -318, -133]}}, "conductivity_over_relaxation_time_1e18_per_ohm_m_s": {"300 K": [0.028, 0.27, 2.6, 21], "600 K": [0.022, 0.22, 2.2, 19], "900 K": [0.02, 0.2, 1.9, 18]}, "conductivity_over_relaxation_time_by_axis_1e18_per_ohm_m_s": {"best conducting": {"300 K": [0.033, 0.32, 3.1, 29], "600 K": [0.028, 0.28, 2.8, 28], "900 K": [0.028, 0.28, 2.8, 28]}, "second": {"300 K": [0.03, 0.3, 2.7, 24], "600 K": [0.025, 0.25, 2.4, 21], "900 K": [0.021, 0.21, 2.0, 18]}, "third": {"300 K": [0.02, 0.2, 1.9, 12], "600 K": [0.015, 0.15, 1.4, 9.0], "900 K": [0.01, 0.1, 0.96, 7.2]}}, "fermi_level_above_the_conduction_band_bottom_eV": {"300 K": [-0.1, -0.04, 0.03, 0.14], "600 K": [-0.28, -0.16, -0.04, 0.12], "900 K": [-0.49, -0.31, -0.13, 0.08]}, "conductivity_mass_in_electron_masses": {"300 K": [1.0, 1.0, 1.1, 1.3], "600 K": [1.3, 1.3, 1.3, 1.5], "900 K": [1.4, 1.4, 1.5, 1.6]}, "seebeck_mass_in_electron_masses": {"300 K": [2.1, 2.1, 2.3, 3.2], "600 K": [2.7, 2.7, 2.7, 3.0], "900 K": [2.8, 2.8, 2.8, 2.8]}, "highest_power_factor_over_relaxation_time_1e10_W_per_m_K2_s": {"300 K": 18, "600 K": 43, "900 K": 61}, "doping_at_that_power_factor_per_cm3": {"300 K": 1e+21, "600 K": 1e+21, "900 K": 1e+21}, "seebeck_coefficient_at_that_power_factor_microvolt_per_K": {"300 K": -92, "600 K": -148, "900 K": -185}, "with_a_coefficient_of_at_least_100_microvolt_per_K": {"highest_power_factor_over_relaxation_time_1e10_W_per_m_K2_s": {"300 K": 18}, "doping_at_that_power_factor_per_cm3": {"300 K": 8e+20}, "seebeck_coefficient_at_that_power_factor_microvolt_per_K": {"300 K": -100}}, "gap_of_these_bands_eV": 4.61}, "structure": {"cell": {"a": 4.446, "b": 6.038, "c": 7.099, "alpha": 93.69, "beta": 75.26, "gamma": 91.35}, "sites": [["Ba", "1a", 0, 0, 0], ["Zn", "1b", 0, 0, 0.5], ["Sn", "2i", 0.3939, 0.5768, 0.2871], ["F", "2i", 0.0586, 0.766, 0.6608], ["F", "2i", 0.0573, 0.2865, 0.7211], ["F", "2i", 0.4212, 0.9409, 0.3227], ["F", "2i", 0.4898, 0.2873, 1.0001]], "relaxed_in": "r²SCAN+rVV10", "starting_structure": "a calculated one from the Alexandria database"}, "ground_state": {"method": "r²SCAN+rVV10", "program": "dft", "energy_above_hull_meV_per_atom": 74, "magnetic_order": "none"}, "notes_on_the_results": {"notes": ["The bands are r²SCAN's, corrected by a fit to HSE06's own levels at 45 k-points. Near the edges the fit misses a point that is left out of it by about 2 meV, on average.", "The bands have a gap of 4.61 eV, against a gap of 3.89 eV in r²SCAN with spin–orbit coupling.", "Within 0.3 eV of their bottom, the conduction bands have minima at the zone-boundary point k = (0, 0.5, 0) (one valley), at a point near k = (0.44, 0, −0.13) (2 valleys, 0.02 eV higher), at Γ (one valley, 0.12 eV higher), at the zone-boundary point k = (0.5, −0.5, 0.5) (one valley, 0.13 eV higher) and further off at other points. Here k is in the reciprocal axes of the conventional cell. Valleys with a barrier of under 15 meV between them count as one.", "The highest power factor is sought among the dopings of 10¹⁷ to 10²¹ per cm³ that give the coefficient the carriers' own sign, and leave the Fermi level within 0.5 eV of the gap. At 300, 600 and 900 K it is still rising at one of those limits. At 300 K its coefficient is under 100 μV/K in size, so the carriers' own conduction of heat would leave a poor thermoelectric.", "The remaining notes are on the crystal's structure and ground state.", "The crystal's relaxation moved far from the starting structure."]}, "run_times": {"this_property": ["r²SCAN single point (12 atoms, 54 k-points): 11 s on 4 vCPUs (AMD EPYC).", "r²SCAN single point (12 atoms, 224 k-points): 10 s on 16 vCPUs (AMD EPYC).", "r²SCAN single point with band energies (12 atoms, 54 k-points, bands at 195 k-points): 9 s on 16 vCPUs (AMD EPYC).", "r²SCAN single point with band energies (12 atoms, 54 k-points, bands at 37 k-points): 13 s on 4 vCPUs (AMD EPYC).", "r²SCAN+SOC single point with band energies, 8 runs (12 atoms, 54 k-points): from 9 s (bands at 32 k-points) to 99 s (bands at 99 k-points) on 16 vCPUs, summing to 5.0 min.", "Gaussian-process model of a hybrid's correction to the bands, 3 runs: 1 to 2 s each on 4 vCPUs (AMD EPYC), summing to 5 s.", "HSE06+SOC single point with band energies, 2 runs (12 atoms, 24 k-points, light settings): 80 s (bands at 18 k-points) and 2.5 min (bands at 13 k-points) on 16 vCPUs (Intel Xeon).", "BoltzTraP2, band interpolation and Boltzmann transport (12 atoms, 5 bands, 440 irreducible k-points): 10 s on 4 vCPUs (AMD EPYC).", "BoltzTraP2, band interpolation and search for valleys (12 atoms, 5 bands, 440 irreducible k-points): 7 s on 4 vCPUs (AMD EPYC).", "Together these used 2.5 vCPU-hours."]}}